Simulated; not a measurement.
{"formula": "Tl2LaCu3F12", "space_group": "P-1", "property": "orbital make-up of the electronic states", "method": {"name": "r²SCAN+U (U = 3 eV on Cu), with Löwdin's projections of the states", "program": "our DFT code", "known_error": "In our tests on eleven compounds of Cr to Ni, VASP's U, which acts on other orbitals than our DFT code's, gave the d states 1 to 9 points more of the valence edge, in one made the lowest empty state another band's, and moved the d states' centre up by up to 0.4 eV and the anion's p down by up to 0.6 in the five where those were compared, while another choice of orbitals often changes a share by 10 to 60% of itself."}, "notes": ["Our DFT code projects the states on free atoms' orbitals, made orthogonal by Löwdin's method, and our own script averages over energy, so counts and shares are approximate.", "A shell's centre is the mean energy of the middle 80% of its filled states, over all its element's atoms, and its marks are the means around their 10% and 90% points. Its count includes its share of the bonds, so a formally empty shell has one too.", "What a shell has below the lowest energy that is counted, as in the 2s bands of N, O and F, is left out, so its count can be short.", "Energies are from the valence-band top, and states are counted down to −12 eV, or −17 for Tl 6s. A shell may have gaps between its marks, so its centre is a mean and needn't be a level. Weight in a distant band can pull a mark far out, and the centre too.", "The U lowers the filled states of the shell that it acts on and raises the empty ones, so these figures depend on its size.", "The shares of the highest filled and the lowest empty state are means over any states that are degenerate with them. Those within 0.3 eV can differ, since a flatter band nearby can outweigh that state.", "The rest of the states lies in shells that aren't named, such as most elements' outer s, or in no orbital, as between the atoms. Most metals' empty p shells aren't projected on, so their neighbours' counts and shares take in part of that weight.", "The d shell of La is wide enough to take in part of the neighbours' states, so its weight in the filled states can be too high.", "The f shell of La is empty in the free atom, so its count is mixed in from other states, and its weight in the filled states depends much on the projection.", "These states are calculated without spin–orbit coupling, which would split Tl 6p.", "The remaining notes are on the crystal's structure and ground state.", "The crystal's structure is within 0.1 Å of space group C2/m.", "In our tests on five chlorides and bromides, the gap in r²SCAN with a U was up to 1.5 eV too narrow. We have tested no fluoride, whose gap may be several eV too narrow.", "r²SCAN+U can choose the wrong magnetic order, or give one to a crystal that really has none.", "Where Cu is beyond divalent, the gap and the moments can be false: r²SCAN with a U gave both to LaCuO₃, whose films are paramagnetic metals (Wang et al., arXiv:2504.07369, 2025).", "With a U, an order of the d orbitals can distort a crystal far more than it really does."], "caution": "The crystal's structure or ground state is in some doubt; see the notes after the results.", "values": {"filled_shells": {"Tl 6s": {"electrons_per_atom": 1.8, "centre_eV": -1.86, "lower_mark_eV": -4.8, "upper_mark_eV": -0.2}, "Tl 6p": {"electrons_per_atom": 0.4, "centre_eV": -3.05, "lower_mark_eV": -5.2, "upper_mark_eV": -1.1}, "La 5d": {"electrons_per_atom": 0.9, "centre_eV": -3.8, "lower_mark_eV": -5.7, "upper_mark_eV": -2.3}, "La 4f": {"electrons_per_atom": 0.2, "centre_eV": -3.04, "lower_mark_eV": -5.2, "upper_mark_eV": -1.7}, "Cu 3d": {"electrons_per_atom": 9.0, "centre_eV": -3.95, "lower_mark_eV": -6.7, "upper_mark_eV": -1.4}, "F 2p": {"electrons_per_atom": 5.6, "centre_eV": -3.24, "lower_mark_eV": -5.4, "upper_mark_eV": -1.7}}, "shares_within_0.3_eV_of_the_valence_band_top_percent": {"Tl 6s": 55, "F 2p": 33, "Cu 3d": 9, "the rest": 2}, "shares_within_0.3_eV_of_the_conduction_band_bottom_percent": {"Cu 3d": 57, "F 2p": 38, "Tl 6s": 2, "Tl 6p": 1, "the rest": 2}, "shares_of_the_highest_filled_state_percent": {"Tl 6s": 42, "F 2p": 40, "Cu 3d": 16, "the rest": 2}, "shares_of_the_lowest_empty_state_percent": {"Cu 3d": 59, "F 2p": 37, "Tl 6p": 1, "the rest": 3}, "other_spins_edge_below_the_valence_band_top_eV": 0.11, "other_spins_edge_above_the_conduction_band_bottom_eV": 1.77, "top_and_bottom_have_opposite_spins": false}, "structure": {"cell": {"a": 6.765, "b": 6.906, "c": 6.917, "alpha": 65.17, "beta": 69.07, "gamma": 68.99}, "sites": [["Tl", "2i", 0.4022, 0.382, 0.3836], ["La", "1a", 0, 0, 0], ["Cu", "1b", 0, 0, 0.5], ["Cu", "1c", 0, 0.5, 0], ["Cu", "1d", 0.5, 0, 0], ["F", "2i", 0.0836, 0.7493, 0.7493], ["F", "2i", 0.1243, 0.1436, 0.59], ["F", "2i", 0.1268, 0.5894, 0.1419], ["F", "2i", 0.2755, 0.2451, 0.8968], ["F", "2i", 0.2778, 0.8924, 0.2418], ["F", "2i", 0.4202, 0.8654, 0.8593]], "relaxed_in": "r²SCAN+U (U = 3 eV on Cu)", "starting_structure": "a calculated one from the Alexandria database"}, "ground_state": {"method": "r²SCAN+U", "program": "our DFT code", "energy_above_hull_meV_per_atom": 78, "magnetic_order": "ferrimagnetic", "kind_of_order_is_decided_in_this_method": false}, "notes_on_the_results": {"notes": ["The remaining notes are on the crystal's structure and ground state.", "The crystal's relaxation began in space group R-3m with 18 atoms in the primitive cell, and didn't keep that symmetry.", "The magnetic order is undecided, since the lowest states are too close to rank with confidence.", "The gap depends on the order: in r²SCAN+U and on the same k-points, another state, with opposed spins and no net moment, has a gap that is 0.05 eV wider.", "The electrons with a U may settle in several states, and this is the lowest that a search found in this cell."]}, "run_times": {"this_property": ["Our DFT code, r²SCAN+U single point with density of states (18 atoms, 5×5×5 k-mesh, 9×9×9 k-mesh for the density of states, spin-polarised): 2.8 min on 16 vCPUs (Intel Xeon)."]}}